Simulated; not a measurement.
{"material": "amorphous Zr₆₆Si₁₈W₁₆", "family": "amorphous metals", "design": {"base": "Zr", "second": "W", "second_percent": 16, "third": "Si", "third_percent": 18, "fourth": null, "fourth_percent": 0}, "nominal_atomic_percent": {"Si": 18.0, "W": 16.0, "Zr": 66.0}, "method": "One cell of this glass, which learned potentials quenched from the melt and DFT then relaxed. One cell's values scatter about the glass's. So fast a quench leaves more disorder than a real glass has, and the composition may really crystallise or unmix. VASP then calculated the cells in r²SCAN at one k-point, without spin. A cell counts as relaxed if no force is over 0.15 eV/Å. For the moduli, our DFT code relaxed the atoms of this cell further, to a tolerance of 0.01 eV/Å, in r²SCAN at one k-point, at VASP's volume and with spin treated as in VASP. No atom moved by more than 0.02 Å. Our DFT code then relaxed the atoms again under each of six strains, at ±1%. A cell gives no moduli if an atom then moves by over 0.15 Å. One k-point is coarse for a metal, so a finer mesh could move the moduli either way. The moduli are Voigt's averages, an upper bound. Neighbours are counted within the mean of their solid-angle shells, and their means are over the atoms. The mean bond length averages each kind of bond's median. The formation energy is from the elements' crystals and molecules, whose runs had their own cutoff and k-meshes, with no correction.", "check_against_measurements": {"summary": "Against measurements on amorphous metals, this method's mean error, and its root-mean-square error in a change, were: density 3% high and 9% (31 cases); Young's modulus 9% low and 17% (58 cases, and 2 with no value). Over amorphous materials of all sorts, they were 1% high and 2% for 50 bond lengths, and 1% high and 13% for 53 coordination numbers. No formation energy or thermal conductivity was compared. Magnetisations were compared almost only for alloys rich in Fe, Co and Ni. The spins start parallel, so a dilute alloy can keep a moment here and really be no ferromagnet, as Co₄₅Y₅₅ did, with 0.12 T. Moduli for which DFT relaxed the atoms under strain, as here, weren't compared with measurements. In those that were, a learned potential proposed how the atoms shift, which relaxes them less fully, and so gives stiffer values. So this record's method is probably further below measured moduli, on average, than that comparison shows.", "properties": {"density": {"bar": "missed, with an error in a change of 9%, against a bar of 5.5% and 80% for predicting no change", "least_change_taken_as_resolved": "10%"}, "Young's modulus": {"bar": "unchecked", "least_change_taken_as_resolved": "22%"}}}, "atoms_in_the_cell": {"Si": 18, "W": 16, "Zr": 66}, "density_g_per_cm3": 7.724, "youngs_modulus_gpa": 100.907, "mean_coordination": 12.04, "mean_bond_length_angstrom": 3.067, "formation_energy_ev_per_atom": -0.183, "bulk_modulus_gpa": 117.207, "shear_modulus_gpa": 37.194, "failures": [], "structure_from_the_learned_potential": {"cubic_cell_side_angstrom": 12.686, "positions_angstrom": {"Si": [[1.694, 10.862, 6.016], [6.734, 3.73, 4.499], [9.503, 11.68, 11.577], [8.336, 1.638, 11.5], [4.702, 12.651, 9.042], [8.075, 5.025, 9.271], [12.083, 3.116, 0.964], [7.128, 9.599, 7.458], [4.66, 3.328, 11.125], [3.759, 6.407, 4.963], [10.845, 2.312, 5.065], [2.851, 1.587, 3.135], [7.261, 9.109, 3.331], [11.644, 2.138, 9.443], [11.793, 11.253, 3.539], [0.96, 12.345, 11.987], [10.959, 6.896, 4.687], [9.418, 5.62, 12.658]], "W": [[6.988, 12.045, 8.04], [12.28, 11.831, 7.434], [9.812, 6.111, 7.018], [3.914, 9.878, 1.907], [0.872, 6.999, 0.734], [2.531, 12.684, 7.609], [2.425, 8.378, 6.001], [6.119, 11.211, 2.464], [7.46, 5.069, 6.805], [0.682, 0.247, 9.482], [7.18, 4.189, 11.684], [1.061, 1.342, 1.259], [5.035, 0.814, 6.744], [3.3, 2.776, 0.82], [1.531, 4.599, 1.164], [7.896, 7.417, 8.436]], "Zr": [[3.507, 0.881, 11.306], [6.617, 2.375, 9.31], [2.245, 5.132, 6.868], [12.063, 5.245, 11.881], [8.32, 9.778, 0.585], [8.902, 7.181, 2.32], [5.373, 5.476, 9.532], [5.332, 10.621, 12.495], [0.014, 7.215, 7.197], [12.066, 4.635, 5.838], [0.098, 1.898, 7.078], [3.113, 12.254, 1.362], [4.83, 5.266, 0.247], [7.498, 7.016, 11.454], [8.351, 0.02, 1.119], [9.854, 3.317, 7.545], [6.388, 6.391, 4.081], [5.469, 7.381, 6.912], [11.964, 9.545, 5.511], [11.168, 1.071, 11.936], [0.574, 7.708, 10.559], [8.434, 1.587, 3.65], [2.997, 7.514, 8.724], [5.489, 1.427, 3.638], [4.778, 9.006, 4.394], [10.213, 12.441, 5.82], [11.616, 8.62, 2.587], [3.222, 2.63, 8.765], [2.866, 2.259, 5.687], [9.268, 10.841, 3.294], [3.164, 7.223, 2.265], [9.852, 3.628, 10.63], [7.125, 4.555, 1.898], [11.035, 1.08, 2.619], [1.041, 6.558, 4.148], [1.0, 9.817, 8.334], [9.26, 4.674, 4.476], [3.616, 7.869, 11.785], [2.426, 5.106, 11.017], [6.929, 11.419, 5.242], [10.31, 6.9, 9.751], [5.911, 7.968, 1.329], [6.033, 1.896, 0.391], [5.001, 4.106, 6.514], [7.495, 1.838, 6.331], [5.696, 8.994, 9.746], [10.029, 9.862, 7.763], [8.542, 9.71, 10.026], [2.894, 10.817, 10.334], [0.791, 0.256, 4.513], [8.617, 8.204, 5.486], [0.958, 2.612, 11.276], [3.778, 11.9, 4.576], [9.343, 3.085, 0.974], [4.301, 10.369, 7.298], [9.607, 0.327, 9.082], [10.862, 8.123, 12.538], [11.393, 5.472, 2.233], [1.333, 9.624, 0.236], [0.676, 3.218, 3.49], [1.585, 9.879, 3.405], [12.627, 4.725, 8.917], [11.501, 11.279, 0.898], [11.803, 10.716, 10.521], [6.779, 12.203, 10.753], [3.94, 4.226, 3.282]]}}, "structure_relaxed_by_dft": {"cubic_cell_side_angstrom": 12.673, "positions_angstrom": {"Si": [[1.709, 10.812, 6.009], [6.718, 3.699, 4.52], [9.474, 11.723, 11.584], [8.327, 1.627, 11.497], [4.656, 12.565, 9.016], [8.055, 5.012, 9.235], [12.07, 3.13, 0.94], [7.109, 9.609, 7.408], [4.668, 3.345, 11.056], [3.766, 6.352, 4.965], [10.832, 2.308, 5.119], [2.804, 1.544, 3.15], [7.255, 9.056, 3.285], [11.637, 2.136, 9.464], [11.754, 11.269, 3.582], [0.927, 12.332, 11.985], [10.975, 6.913, 4.667], [9.423, 5.624, 12.579]], "W": [[7.001, 12.049, 7.968], [12.307, 11.75, 7.507], [9.881, 6.145, 7.007], [3.796, 9.791, 1.735], [0.863, 7.011, 0.843], [2.543, 0.002, 7.51], [2.453, 8.343, 5.994], [6.028, 11.145, 2.452], [7.48, 5.124, 6.775], [0.693, 0.289, 9.463], [7.169, 4.23, 11.686], [1.017, 1.31, 1.303], [5.06, 0.795, 6.722], [3.242, 2.726, 0.818], [1.617, 4.633, 1.15], [7.897, 7.428, 8.388]], "Zr": [[3.556, 0.907, 11.291], [6.669, 2.414, 9.274], [2.225, 5.092, 6.834], [12.056, 5.22, 11.826], [8.427, 9.77, 0.631], [8.847, 7.089, 2.243], [5.38, 5.521, 9.519], [5.497, 10.588, 12.463], [0.075, 7.233, 7.323], [12.067, 4.678, 5.846], [0.156, 1.976, 7.119], [3.172, 12.238, 1.272], [4.78, 5.232, 0.24], [7.486, 7.089, 11.366], [8.277, 0.034, 1.149], [9.839, 3.339, 7.543], [6.386, 6.36, 4.083], [5.451, 7.4, 6.879], [11.938, 9.504, 5.542], [11.164, 1.109, 11.945], [0.555, 7.74, 10.635], [8.433, 1.587, 3.653], [3.004, 7.416, 8.706], [5.472, 1.412, 3.666], [4.754, 8.967, 4.341], [10.194, 12.423, 5.859], [11.552, 8.657, 2.602], [3.191, 2.6, 8.76], [2.877, 2.266, 5.677], [9.227, 10.831, 3.363], [3.275, 7.159, 2.288], [9.805, 3.628, 10.615], [7.048, 4.469, 1.952], [10.985, 1.128, 2.64], [1.042, 6.562, 4.087], [1.152, 9.802, 8.403], [9.251, 4.686, 4.466], [3.572, 7.871, 11.791], [2.405, 5.141, 11.005], [6.846, 11.41, 5.175], [10.283, 6.894, 9.767], [5.91, 7.963, 1.261], [6.011, 1.88, 0.35], [5.056, 4.05, 6.604], [7.584, 1.767, 6.301], [5.635, 9.048, 9.708], [10.029, 9.812, 7.794], [8.507, 9.766, 10.011], [2.977, 10.808, 10.514], [0.766, 0.266, 4.638], [8.625, 8.18, 5.464], [1.016, 2.624, 11.263], [3.754, 11.851, 4.498], [9.313, 3.11, 0.953], [4.312, 10.335, 7.216], [9.576, 0.337, 9.058], [10.877, 8.088, 12.553], [11.38, 5.486, 2.219], [1.224, 9.677, 0.221], [0.653, 3.215, 3.487], [1.547, 9.86, 3.392], [12.596, 4.748, 8.913], [11.422, 11.28, 0.918], [11.747, 10.73, 10.465], [6.759, 12.217, 10.687], [3.904, 4.188, 3.287]]}}, "run_times": ["tight r²SCAN relaxation in our DFT code, 6 runs (100 atoms): 21 to 73 s each on 16 vCPUs (AMD EPYC, Intel Xeon).", "r²SCAN relaxations in our DFT code at a strain of each sign, 31 runs (100 atoms): 48 to 246 s each on 16 vCPUs (AMD EPYC, Intel Xeon)."]}